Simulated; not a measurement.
{"material": "amorphous Si₀.₇Hf₀.₃O₂ on Si", "family": "amorphous insulators on silicon, germanium and other cubic channels", "design": {"channel": "Si", "host": "Si", "guest": "Hf", "share": 0.3, "nitrogen": 0}, "what": "one periodic stack of amorphous Si₀.₇Hf₀.₃O₂ and Si(001), with two interfaces", "formula": "Hf12O96Si116", "method": "A stack is periodic, with two abrupt interfaces on Si(001), and has no native oxide, interlayer, hydrogen or fixed charge. The insulator has just enough extra anions to take the electrons of the faces' cut bonds. The insulator was melted and quenched between the faces by the learned potential PET-MAD, with every mass set to 25 u, under restraints that keep the channel whole, its back bonds free of anions, the anions apart and the film unpolarised. Then r²SCAN relaxed it for up to about eight steps at one k-point, with the channel's inner planes held, and lined up the two sides by the potentials at their atoms. The insulator's edges are medians over 6 cells of the glass alone, which PET-MAD quenched and r²SCAN relaxed. They are from PBE0 with 1/ε∞ of exact exchange, in one snapshot of PET-MAD's zero-point and 300 K vibrations. The channel's edges are HSE06's at r²SCAN's lattice, with the valence edge raised as spin–orbit coupling raises r²SCAN's. The code is our DFT code, but for the channel's lattice and spin–orbit shift and the glass's ε∞, which are VASP's.", "check_against_measurements": {"summary": "This method failed its check, against internal photoemission from one group on 12 channels and photoemission from seven groups on silicon. Between channels, a change in the insulator's conduction edge over the channel's valence edge was 0.68 eV off (root mean square), where 0.5 was allowed and predicting no change gives 0.70. A change of insulator was 0.69 eV off for electrons, against 0.64, and 0.87 for holes, against 0.92. Without silica, both were about twice as far off as predicting no change. Against internal photoemission, the conduction edges of insulators other than silica lay 0.5 eV too low on silicon, on average, and 0.5 eV too high on germanium. Barriers for holes were 0.7 eV too high on average, and Al₂O₃'s and HfO₂'s on silicon 0.9 to 2.3 eV too high. Nine of the alloy channels weren't compared, SiGe among them. The channel's gap, which the barrier for electrons subtracts, is unchecked, as are the density, the permittivity and the bonds.", "properties": {}}, "caveats": ["The potential feels no long-range field, and it sets where the ions near the interface end up, and so the interface's dipole. Melting eight pairs again in r²SCAN moved their mean barriers by up to 0.7 eV, and the standard errors leave that out.", "A stack has a gap if r²SCAN gives it over 0.3 eV at its one k-point. The others are averaged in, and the mean is unsound if they are the majority.", "By our own rule, a cell is partly crystallised if its cations' strongest Bragg peak is over half a perfect crystal's. Glassy ones have 0.15 to 0.4 of it, and some lie between.", "The hybrid's gaps of these glasses can miss those of real films by about 2 eV either way. Silica's is 9.9 eV against a measured 8.9 (Afanas'ev and Stesmans, 2000)."], "against_photoemission": "This very pair wasn't compared. In the check's Si₀.₆Hf₀.₄O₂ on Si, the insulator's conduction edge over the channel's valence edge is 0.28 eV above one group's measured value, and the barrier for holes is 1.22 eV above one group's measured value. This design may miss by another amount.", "this_stack": {"electron_barrier_ev": 1.333, "hole_barrier_ev": 5.996, "r2scan_gap_at_one_k_point_ev": 0.865}, "mean_of_all_stacks": {"electron_barrier_ev": 2.41, "hole_barrier_ev": 4.919, "percent_with_a_gap": 90.0}, "partly_crystallised": false, "strongest_bragg_peak_of_the_cations": 0.188, "mean_atom_of_the_channel_faces": {"bonds_to_insulator_anions": 2.062, "bonds_to_insulator_cations": 0.0, "bonds_along_the_face": 0.0, "share_with_under_four_bonds": 0.0}, "largest_force_left_ev_angstrom": 0.035, "quench_ps": 13.8, "structure_from_learned_potential": {"lattice_angstrom": [[10.88, 0.0, 0.0], [0.0, 10.88, 0.0], [0.0, 0.0, 32.5]], "sites_fractional": [["Si", 0.0316, 0.987, 0.4233], ["Si", 0.2102, 0.2186, 0.4186], ["Si", 0.9691, 0.4869, 0.4232], ["Si", 0.2768, 0.7668, 0.4166], ["Si", 0.4773, 0.9771, 0.4183], ["Si", 0.7656, 0.2743, 0.4247], ["Si", 0.5161, 0.5127, 0.4206], ["Si", 0.7214, 0.7179, 0.4127], ["Si", 0.1116, 0.3732, 0.38], ["Si", 0.3684, 0.1235, 0.3782], ["Si", 0.1319, 0.8681, 0.3738], ["Si", 0.3759, 0.6173, 0.3771], ["Si", 0.6248, 0.37, 0.3786], ["Si", 0.8739, 0.1135, 0.3856], ["Si", 0.6195, 0.8722, 0.3759], ["Si", 0.8698, 0.6151, 0.3743], ["Si", 0.992, 0.2432, 0.3377], ["Si", 0.2502, 0.0002, 0.3337], ["Si", 0.9975, 0.7459, 0.3349], ["Si", 0.2442, 0.4943, 0.3369], ["Si", 0.4972, 0.2477, 0.3365], ["Si", 0.7506, 0.0007, 0.3374], ["Si", 0.4965, 0.7458, 0.3343], ["Si", 0.7443, 0.4934, 0.3337], ["Si", 0.125, 0.125, 0.2929], ["Si", 0.375, 0.375, 0.2929], ["Si", 0.125, 0.625, 0.2929], ["Si", 0.375, 0.875, 0.2929], ["Si", 0.625, 0.125, 0.2929], ["Si", 0.875, 0.375, 0.2929], ["Si", 0.625, 0.625, 0.2929], ["Si", 0.875, 0.875, 0.2929], ["Si", 0.0, 0.0, 0.2511], ["Si", 0.25, 0.25, 0.2511], ["Si", 0.0, 0.5, 0.2511], ["Si", 0.25, 0.75, 0.2511], ["Si", 0.5, 0.0, 0.2511], ["Si", 0.75, 0.25, 0.2511], ["Si", 0.5, 0.5, 0.2511], ["Si", 0.75, 0.75, 0.2511], ["Si", 0.125, 0.375, 0.2092], ["Si", 0.375, 0.125, 0.2092], ["Si", 0.125, 0.875, 0.2092], ["Si", 0.375, 0.625, 0.2092], ["Si", 0.625, 0.375, 0.2092], ["Si", 0.875, 0.125, 0.2092], ["Si", 0.625, 0.875, 0.2092], ["Si", 0.875, 0.625, 0.2092], ["Si", 0.0, 0.25, 0.1674], ["Si", 0.25, 0.0, 0.1674], ["Si", 0.0, 0.75, 0.1674], ["Si", 0.25, 0.5, 0.1674], ["Si", 0.5, 0.25, 0.1674], ["Si", 0.75, 0.0, 0.1674], ["Si", 0.5, 0.75, 0.1674], ["Si", 0.75, 0.5, 0.1674], ["Si", 0.125, 0.125, 0.1255], ["Si", 0.375, 0.375, 0.1255], ["Si", 0.125, 0.625, 0.1255], ["Si", 0.375, 0.875, 0.1255], ["Si", 0.625, 0.125, 0.1255], ["Si", 0.875, 0.375, 0.1255], ["Si", 0.625, 0.625, 0.1255], ["Si", 0.875, 0.875, 0.1255], ["Si", 0.0073, 0.9998, 0.0849], ["Si", 0.2503, 0.2502, 0.0812], ["Si", 0.0067, 0.4997, 0.0821], ["Si", 0.2466, 0.7507, 0.0825], ["Si", 0.5049, 0.9979, 0.0826], ["Si", 0.743, 0.2571, 0.0845], ["Si", 0.5019, 0.4987, 0.0835], ["Si", 0.7508, 0.747, 0.085], ["Si", 0.1314, 0.3787, 0.0361], ["Si", 0.3854, 0.1289, 0.0404], ["Si", 0.124, 0.8777, 0.0397], ["Si", 0.3753, 0.6203, 0.0426], ["Si", 0.626, 0.3821, 0.0385], ["Si", 0.8803, 0.1345, 0.0492], ["Si", 0.6302, 0.8657, 0.0413], ["Si", 0.8826, 0.6336, 0.0437], ["Si", 0.9667, 0.2771, 0.0033], ["Si", 0.2842, 0.9783, 0.0019], ["Si", 0.9767, 0.7663, 0.9955], ["Si", 0.2884, 0.4799, 0.995], ["Si", 0.4907, 0.268, 0.9953], ["Si", 0.7842, 0.9853, 0.0109], ["Si", 0.4817, 0.7565, 0.0001], ["Si", 0.7717, 0.5016, 0.001], ["O", 0.423, 0.8312, 0.8762], ["O", 0.9906, 0.2091, 0.9586], ["O", 0.8777, 0.4492, 0.7411], ["O", 0.6853, 0.8923, 0.8371], ["O", 0.3275, 0.8794, 0.611], ["O", 0.8919, 0.1039, 0.5326], ["O", 0.0699, 0.5957, 0.8992], ["Hf", 0.5584, 0.164, 0.5007], ["O", 0.6212, 0.5721, 0.5834], ["O", 0.5752, 0.3587, 0.6205], ["O", 0.7742, 0.2538, 0.8018], ["Si", 0.7396, 0.9218, 0.8822], ["Hf", 0.187, 0.7631, 0.5997], ["O", 0.0516, 0.6158, 0.7488], ["O", 0.4671, 0.4603, 0.4658], ["O", 0.9629, 0.2218, 0.5955], ["Hf", 0.012, 0.9981, 0.6346], ["O", 0.8703, 0.3776, 0.437], ["O", 0.4941, 0.6913, 0.9548], ["Si", 0.2381, 0.9888, 0.7048], ["O", 0.0116, 0.5684, 0.4617], ["Si", 0.7796, 0.773, 0.5021], ["Si", 0.2618, 0.2631, 0.5109], ["O", 0.6415, 0.0867, 0.5498], ["O", 0.9804, 0.1781, 0.8779], ["O", 0.6714, 0.5407, 0.6798], ["Si", 0.6978, 0.6883, 0.6898], ["O", 0.5474, 0.3817, 0.5379], ["Hf", 0.4316, 0.2052, 0.7369], ["Si", 0.2562, 0.4015, 0.6856], ["O", 0.971, 0.4579, 0.6066], ["O", 0.8115, 0.6785, 0.7239], ["O", 0.5681, 0.7425, 0.7052], ["O", 0.3812, 0.1754, 0.5185], ["O", 0.3694, 0.0616, 0.711], ["O", 0.4431, 0.6044, 0.5335], ["Si", 0.6719, 0.1381, 0.9357], ["Si", 0.7938, 0.677, 0.9274], ["Hf", 0.4755, 0.9666, 0.5976], ["Si", 0.5441, 0.5515, 0.8144], ["Hf", 0.4033, 0.6601, 0.903], ["O", 0.5388, 0.6261, 0.8584], ["O", 0.9632, 0.4652, 0.8348], ["O", 0.7743, 0.2341, 0.9189], ["O", 0.3779, 0.8712, 0.4307], ["Hf", 0.0619, 0.7307, 0.49], ["O", 0.6057, 0.9655, 0.6389], ["Si", 0.1351, 0.1128, 0.7814], ["Si", 0.0599, 0.5107, 0.6424], ["O", 0.366, 0.0867, 0.8651], ["Hf", 0.5323, 0.8126, 0.826], ["O", 0.0597, 0.2384, 0.7736], ["O", 0.4292, 0.1516, 0.6095], ["O", 0.8481, 0.9929, 0.6649], ["O", 0.3495, 0.3715, 0.6472], ["O", 0.0228, 0.8964, 0.4628], ["Si", 0.7471, 0.9177, 0.6385], ["Si", 0.8804, 0.3416, 0.607], ["Hf", 0.2867, 0.9529, 0.9012], ["O", 0.2893, 0.6841, 0.7699], ["O", 0.7274, 0.5781, 0.959], ["O", 0.3072, 0.4003, 0.5267], ["O", 0.9139, 0.7246, 0.9501], ["O", 0.654, 0.0346, 0.8998], ["O", 0.1535, 0.7438, 0.5424], ["Si", 0.7774, 0.0148, 0.5471], ["O", 0.8171, 0.3168, 0.6521], ["Si", 0.4551, 0.2709, 0.6356], ["O", 0.1524, 0.0144, 0.7455], ["O", 0.1064, 0.6869, 0.9802], ["O", 0.2971, 0.307, 0.7219], ["Si", 0.1961, 0.5791, 0.7552], ["O", 0.2872, 0.1501, 0.7903], ["Si", 0.298, 0.4588, 0.8278], ["O", 0.745, 0.7716, 0.6511], ["O", 0.7508, 0.9159, 0.5122], ["Si", 0.4352, 0.4674, 0.5145], ["Si", 0.006, 0.0364, 0.8642], ["Hf", 0.4158, 0.7756, 0.7371], ["O", 0.6195, 0.6183, 0.4297], ["O", 0.2653, 0.5478, 0.9484], ["O", 0.6465, 0.4425, 0.8145], ["O", 0.5055, 0.2227, 0.8052], ["O", 0.3873, 0.3718, 0.9818], ["O", 0.1284, 0.2208, 0.5306], ["Si", 0.6311, 0.4253, 0.5777], ["Si", 0.9551, 0.5156, 0.8816], ["O", 0.2584, 0.531, 0.7115], ["O", 0.5292, 0.0355, 0.4611], ["O", 0.7221, 0.0633, 0.9741], ["O", 0.1676, 0.5963, 0.625], ["O", 0.1165, 0.9692, 0.8876], ["O", 0.5558, 0.6698, 0.7845], ["Si", 0.0213, 0.1453, 0.5553], ["O", 0.7925, 0.77, 0.4526], ["O", 0.4557, 0.8966, 0.7797], ["O", 0.0787, 0.0285, 0.5779], ["O", 0.9502, 0.3959, 0.9106], ["O", 0.9032, 0.729, 0.5229], ["O", 0.2845, 0.8483, 0.7027], ["O", 0.2658, 0.0279, 0.9547], ["O", 0.6128, 0.3098, 0.7443], ["O", 0.302, 0.5513, 0.8656], ["O", 0.0472, 0.8281, 0.63], ["Si", 0.6382, 0.3064, 0.794], ["O", 0.1918, 0.4751, 0.7927], ["O", 0.8668, 0.3862, 0.9916], ["O", 0.3862, 0.8703, 0.9927], ["O", 0.2503, 0.2814, 0.4619], ["O", 0.219, 0.7113, 0.4573], ["O", 0.8817, 0.9606, 0.8747], ["O", 0.12, 0.391, 0.6666], ["O", 0.5362, 0.811, 0.5698], ["Hf", 0.6738, 0.3658, 0.6832], ["O", 0.4245, 0.4735, 0.8013], ["Si", 0.5648, 0.6776, 0.5513], ["Si", 0.9275, 0.5832, 0.7224], ["Hf", 0.9279, 0.3518, 0.79], ["O", 0.6626, 0.6887, 0.5146], ["O", 0.1552, 0.0419, 0.6681], ["O", 0.7198, 0.7999, 0.9113], ["Si", 0.9223, 0.253, 0.9166], ["O", 0.6857, 0.2423, 0.4662], ["O", 0.8323, 0.5989, 0.8865], ["O", 0.8944, 0.8986, 0.9948], ["O", 0.2433, 0.7594, 0.9168], ["O", 0.1209, 0.1055, 0.4337], ["O", 0.0592, 0.0441, 0.8175], ["O", 0.8057, 0.9489, 0.5915], ["O", 0.5497, 0.2107, 0.9518], ["Si", 0.155, 0.649, 0.9356], ["O", 0.3074, 0.3189, 0.8465], ["Si", 0.3682, 0.1919, 0.8312], ["O", 0.7683, 0.3696, 0.5748], ["O", 0.9672, 0.5745, 0.675], ["O", 0.5214, 0.243, 0.6808]]}, "structure_after_r2scan": {"lattice_angstrom": [[10.88, 0.0, 0.0], [0.0, 10.88, 0.0], [0.0, 0.0, 32.5]], "sites_fractional": [["Si", 0.0299, 0.9916, 0.4211], ["Si", 0.2091, 0.2207, 0.4168], ["Si", 0.9675, 0.4889, 0.4216], ["Si", 0.2763, 0.7691, 0.4154], ["Si", 0.475, 0.9788, 0.4169], ["Si", 0.7654, 0.2773, 0.4233], ["Si", 0.5173, 0.517, 0.4184], ["Si", 0.7211, 0.7205, 0.4114], ["Si", 0.1109, 0.3753, 0.3793], ["Si", 0.3684, 0.1262, 0.3778], ["Si", 0.131, 0.8701, 0.3734], ["Si", 0.3745, 0.6193, 0.3766], ["Si", 0.625, 0.372, 0.3779], ["Si", 0.8722, 0.1154, 0.3857], ["Si", 0.6192, 0.8752, 0.3756], ["Si", 0.8696, 0.618, 0.3737], ["Si", 0.9917, 0.2436, 0.3373], ["Si", 0.2507, 0.0008, 0.3333], ["Si", 0.9983, 0.747, 0.3343], ["Si", 0.2445, 0.4948, 0.3362], ["Si", 0.4979, 0.2485, 0.3359], ["Si", 0.7509, 0.0017, 0.3369], ["Si", 0.497, 0.7467, 0.334], ["Si", 0.7451, 0.4949, 0.3331], ["Si", 0.125, 0.125, 0.2929], ["Si", 0.375, 0.375, 0.2929], ["Si", 0.125, 0.625, 0.2929], ["Si", 0.375, 0.875, 0.2929], ["Si", 0.625, 0.125, 0.2929], ["Si", 0.875, 0.375, 0.2929], ["Si", 0.625, 0.625, 0.2929], ["Si", 0.875, 0.875, 0.2929], ["Si", 0.0, 0.0, 0.2511], ["Si", 0.25, 0.25, 0.2511], ["Si", 0.0, 0.5, 0.2511], ["Si", 0.25, 0.75, 0.2511], ["Si", 0.5, 0.0, 0.2511], ["Si", 0.75, 0.25, 0.2511], ["Si", 0.5, 0.5, 0.2511], ["Si", 0.75, 0.75, 0.2511], ["Si", 0.125, 0.375, 0.2092], ["Si", 0.375, 0.125, 0.2092], ["Si", 0.125, 0.875, 0.2092], ["Si", 0.375, 0.625, 0.2092], ["Si", 0.625, 0.375, 0.2092], ["Si", 0.875, 0.125, 0.2092], ["Si", 0.625, 0.875, 0.2092], ["Si", 0.875, 0.625, 0.2092], ["Si", 0.0, 0.25, 0.1674], ["Si", 0.25, 0.0, 0.1674], ["Si", 0.0, 0.75, 0.1674], ["Si", 0.25, 0.5, 0.1674], ["Si", 0.5, 0.25, 0.1674], ["Si", 0.75, 0.0, 0.1674], ["Si", 0.5, 0.75, 0.1674], ["Si", 0.75, 0.5, 0.1674], ["Si", 0.125, 0.125, 0.1255], ["Si", 0.375, 0.375, 0.1255], ["Si", 0.125, 0.625, 0.1255], ["Si", 0.375, 0.875, 0.1255], ["Si", 0.625, 0.125, 0.1255], ["Si", 0.875, 0.375, 0.1255], ["Si", 0.625, 0.625, 0.1255], ["Si", 0.875, 0.875, 0.1255], ["Si", 0.0065, 0.0007, 0.084], ["Si", 0.2506, 0.2502, 0.0814], ["Si", 0.007, 0.4989, 0.0825], ["Si", 0.2464, 0.7509, 0.0824], ["Si", 0.5034, 0.9982, 0.0831], ["Si", 0.7434, 0.2576, 0.0842], ["Si", 0.5015, 0.4997, 0.0831], ["Si", 0.7493, 0.7481, 0.0849], ["Si", 0.132, 0.378, 0.0358], ["Si", 0.3856, 0.1293, 0.0405], ["Si", 0.1259, 0.8784, 0.0385], ["Si", 0.3743, 0.6221, 0.042], ["Si", 0.6274, 0.3844, 0.0378], ["Si", 0.8781, 0.135, 0.0478], ["Si", 0.6257, 0.8669, 0.0414], ["Si", 0.8834, 0.6337, 0.0447], ["Si", 0.9665, 0.2787, 0.0026], ["Si", 0.285, 0.9805, 0.0018], ["Si", 0.9815, 0.7642, 0.9975], ["Si", 0.2899, 0.4785, 0.9953], ["Si", 0.4913, 0.2687, 0.9963], ["Si", 0.7805, 0.9831, 0.011], ["Si", 0.479, 0.7594, 0.9994], ["Si", 0.7761, 0.5046, 0.0015], ["O", 0.4134, 0.8305, 0.8778], ["O", 0.9895, 0.2128, 0.9571], ["O", 0.8768, 0.4554, 0.7403], ["O", 0.6794, 0.8853, 0.838], ["O", 0.3282, 0.8873, 0.6082], ["O", 0.8868, 0.1123, 0.5323], ["O", 0.0733, 0.5849, 0.8995], ["Hf", 0.5548, 0.1682, 0.4985], ["O", 0.6098, 0.5846, 0.5831], ["O", 0.5663, 0.372, 0.6201], ["O", 0.7689, 0.2588, 0.7999], ["Si", 0.7364, 0.925, 0.8821], ["Hf", 0.1906, 0.7659, 0.5971], ["O", 0.0473, 0.6244, 0.7494], ["O", 0.4649, 0.4651, 0.4638], ["O", 0.9559, 0.2433, 0.5922], ["Hf", 0.0142, 0.0003, 0.6338], ["O", 0.8692, 0.3804, 0.4366], ["O", 0.4957, 0.6908, 0.9542], ["Si", 0.2392, 0.9938, 0.7046], ["O", 0.01, 0.5726, 0.4601], ["Si", 0.7815, 0.7782, 0.5006], ["Si", 0.2581, 0.273, 0.509], ["O", 0.6359, 0.0887, 0.5486], ["O", 0.9778, 0.1819, 0.8767], ["O", 0.6658, 0.5496, 0.6794], ["Si", 0.6954, 0.6969, 0.6895], ["O", 0.5396, 0.3939, 0.5371], ["Hf", 0.4229, 0.214, 0.7368], ["Si", 0.2437, 0.4031, 0.6838], ["O", 0.9575, 0.4768, 0.6061], ["O", 0.8087, 0.6857, 0.7235], ["O", 0.5678, 0.7536, 0.7057], ["O", 0.3782, 0.1863, 0.5174], ["O", 0.3711, 0.0664, 0.7113], ["O", 0.4395, 0.6162, 0.53], ["Si", 0.6691, 0.1343, 0.9355], ["Si", 0.8057, 0.6877, 0.9284], ["Hf", 0.4763, 0.9763, 0.5951], ["Si", 0.5357, 0.5539, 0.8144], ["Hf", 0.3948, 0.6586, 0.9052], ["O", 0.5309, 0.6268, 0.8585], ["O", 0.9577, 0.4712, 0.8335], ["O", 0.77, 0.2306, 0.9181], ["O", 0.3767, 0.8733, 0.4302], ["Hf", 0.0604, 0.7349, 0.4872], ["O", 0.6046, 0.9731, 0.6374], ["Si", 0.1311, 0.1174, 0.781], ["Si", 0.0533, 0.5206, 0.6411], ["O", 0.3579, 0.0855, 0.8646], ["Hf", 0.5232, 0.8127, 0.8285], ["O", 0.0531, 0.2419, 0.7732], ["O", 0.4279, 0.1611, 0.6086], ["O", 0.8488, 0.9966, 0.6631], ["O", 0.3382, 0.3787, 0.6453], ["O", 0.02, 0.9001, 0.4609], ["Si", 0.7456, 0.9237, 0.6368], ["Si", 0.8706, 0.3576, 0.6054], ["Hf", 0.2785, 0.9515, 0.9033], ["O", 0.2859, 0.6853, 0.7684], ["O", 0.7409, 0.5881, 0.9596], ["O", 0.3013, 0.4119, 0.5242], ["O", 0.9318, 0.7366, 0.9477], ["O", 0.6468, 0.0374, 0.8975], ["O", 0.1535, 0.7511, 0.5407], ["Si", 0.7736, 0.0201, 0.5455], ["O", 0.8076, 0.3281, 0.6506], ["Si", 0.4474, 0.2814, 0.6347], ["O", 0.1497, 0.0227, 0.7441], ["O", 0.1028, 0.6625, 0.9835], ["O", 0.2829, 0.304, 0.7189], ["Si", 0.1906, 0.5817, 0.7548], ["O", 0.2823, 0.1566, 0.7896], ["Si", 0.2921, 0.4601, 0.8271], ["O", 0.7423, 0.7783, 0.6504], ["O", 0.7517, 0.9219, 0.5102], ["Si", 0.4301, 0.4776, 0.5118], ["Si", 0.0027, 0.0398, 0.8635], ["Hf", 0.4155, 0.7809, 0.7387], ["O", 0.6199, 0.6218, 0.4295], ["O", 0.2685, 0.5459, 0.9474], ["O", 0.641, 0.4476, 0.8133], ["O", 0.5009, 0.2254, 0.8055], ["O", 0.389, 0.3715, 0.9808], ["O", 0.1242, 0.2318, 0.5292], ["Si", 0.6207, 0.4383, 0.5768], ["Si", 0.9519, 0.5186, 0.8811], ["O", 0.2471, 0.5306, 0.7106], ["O", 0.5252, 0.0383, 0.4605], ["O", 0.7266, 0.0501, 0.9701], ["O", 0.1648, 0.6009, 0.6236], ["O", 0.111, 0.9703, 0.8871], ["O", 0.5446, 0.673, 0.7845], ["Si", 0.0151, 0.1603, 0.5543], ["O", 0.7934, 0.7726, 0.4513], ["O", 0.4489, 0.8994, 0.7819], ["O", 0.0736, 0.0465, 0.5785], ["O", 0.9348, 0.3972, 0.908], ["O", 0.9043, 0.7358, 0.5223], ["O", 0.2846, 0.8531, 0.7034], ["O", 0.256, 0.0331, 0.955], ["O", 0.6043, 0.3162, 0.7437], ["O", 0.2973, 0.5564, 0.8635], ["O", 0.0489, 0.8326, 0.626], ["Si", 0.6316, 0.3103, 0.7934], ["O", 0.1865, 0.476, 0.7915], ["O", 0.8693, 0.3895, 0.9898], ["O", 0.3853, 0.8734, 0.9874], ["O", 0.2472, 0.2873, 0.46], ["O", 0.2192, 0.7142, 0.4568], ["O", 0.8761, 0.9666, 0.8718], ["O", 0.1082, 0.3959, 0.6641], ["O", 0.5345, 0.8217, 0.567], ["Hf", 0.6656, 0.3752, 0.6824], ["O", 0.4187, 0.4727, 0.8001], ["Si", 0.5611, 0.6875, 0.5487], ["Si", 0.9248, 0.5907, 0.7225], ["Hf", 0.9228, 0.3567, 0.7896], ["O", 0.6642, 0.6948, 0.5139], ["O", 0.159, 0.0439, 0.6667], ["O", 0.7257, 0.8079, 0.9133], ["Si", 0.9169, 0.254, 0.916], ["O", 0.6838, 0.245, 0.4651], ["O", 0.8375, 0.6123, 0.886], ["O", 0.8872, 0.8899, 0.9976], ["O", 0.2333, 0.7581, 0.9191], ["O", 0.1213, 0.1077, 0.4329], ["O", 0.0575, 0.0461, 0.8168], ["O", 0.8022, 0.9532, 0.5898], ["O", 0.5491, 0.2067, 0.9529], ["Si", 0.1493, 0.6426, 0.9376], ["O", 0.301, 0.3205, 0.8461], ["Si", 0.3624, 0.1926, 0.8317], ["O", 0.7579, 0.3838, 0.5737], ["O", 0.9674, 0.5862, 0.6753], ["O", 0.5104, 0.2565, 0.6804]]}, "definitions": "The barrier for holes is the channel's valence edge less the insulator's, and that for electrons is the insulator's conduction edge less the channel's. By our own rule, the glass's valence edge passes over one filled level for every 20 anions, which in oxides usually puts it 0.2 to 0.7 eV under the highest, and with nitrogen can put it further. Its conduction edge passes over up to as many empty levels that are spread over fewer than ten atoms.", "run_times": ["r²SCAN and HSE06 on the channel's crystal in our DFT code (8 atoms): 26 s on 16 vCPUs (Intel Xeon).", "melt, quench and vibrations of the glass with PET-MAD, 6 runs (111 atoms): 2,100 to 2,562 s each on 4 vCPUs (AMD EPYC).", "r²SCAN relaxation of the glass in our DFT code, 6 runs (111 atoms): 136 to 384 s each on 16 vCPUs (AMD EPYC, Intel Xeon).", "levels of the glass in our DFT code, once with HSE06 and twice with dielectric-dependent PBE0, 6 runs (111 atoms): 381 to 595 s each on 16 vCPUs (AMD EPYC, Intel Xeon).", "melt and quench of the insulator on the channel with PET-MAD, 10 runs (224 atoms): 524 to 1,527 s each on 16 vCPUs (AMD EPYC, Intel Xeon).", "r²SCAN relaxation of the stack in our DFT code, 10 runs (224 atoms): 107 to 235 s each on 16 vCPUs (AMD EPYC, Intel Xeon)."]}